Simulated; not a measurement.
{"formula": "Sr2RuCu3Ge4", "space_group": "P-4m2", "property": "plasma frequency and Fermi velocity", "method": {"name": "r²SCAN", "program": "The DFT code and BoltzTraP2 26.3.1", "known_error": "In our tests on 28 metals, its plasma frequencies missed the measured ones by 13% in the median and were mostly too high, most of all in the magnets Fe and FeSn, at 1.7 and 2.6 times the measured."}, "notes": ["BoltzTraP2 interpolated the bands from 7322 irreducible k-points. The sums over the Fermi surface are at 300 K, without spin–orbit coupling. The plasma frequency is Drude's, unscreened. All electrons are taken to have one mean free path λ, which isn't calculated. Correlations that make electrons heavier are left out.", "These are the figures of the magnetic order that is given, and can change much with that order."], "caution": "The crystal's structure or ground state is in some doubt; see the notes after the results.", "structure": {"cell": {"a": 4.227, "c": 10.36}, "sites": [["Sr", "2g", 0, 0.5, 0.2535], ["Ru", "1a", 0, 0, 0], ["Cu", "1b", 0.5, 0.5, 0], ["Cu", "2g", 0, 0.5, 0.6301], ["Ge", "1c", 0.5, 0.5, 0.5], ["Ge", "1d", 0, 0, 0.5], ["Ge", "2g", 0, 0.5, 0.8759]], "relaxed_in": "r²SCAN", "starting_structure": "a calculated one from the Alexandria database"}, "values": {"plasma_frequency_eV": 4.13, "rms_fermi_velocity_1e5_m_per_s": 5.33, "resistivity_times_mean_free_path_1e-16_ohm_m2": 17.1, "lowest_plasma_frequency_eV": 1.59, "highest_plasma_frequency_eV": 4.93, "resistivity_times_mean_free_path_along_best_axis_1e-16_ohm_m2": 12.1, "resistivity_times_mean_free_path_along_worst_axis_1e-16_ohm_m2": 95.7}, "ground_state": {"method": "r²SCAN", "program": "dft", "energy_above_hull_meV_per_atom": 67, "magnetic_order": "antiferromagnetic"}, "notes_on_the_results": {"notes": ["The plasma frequency is 4.93 eV in the ab plane and 1.59 along c, with a root mean square of 4.13. On their own k-mesh, these sums have 0.43 states per eV and atom at the Fermi level.", "The resistivity times λ is 12.1 × 10⁻¹⁶ Ω m² in the ab plane and 95.7 along c, with a harmonic mean of 17.1.", "The remaining notes are on the crystal's structure and ground state.", "Only some starts reach its moments, and DFT often gives such a metal moments that the real one lacks, so this one's may not be real.", "The ground state leaves out spin–orbit coupling, which is strong on Ru, and can change or remove the moments, and with them the order and any gap."]}, "run_times": {"this_property": ["r²SCAN single point with band energies, 42 runs (20 atoms, 243 k-points, spin-polarised): from 51 s (bands at 30 k-points) to 6.8 min (bands at 320 k-points) on 16 vCPUs, summing to 2.7 h.", "BoltzTraP2, band interpolation and Boltzmann transport, 6 runs (20 atoms): from 4 s (16 bands, 30 irreducible k-points) to 56 s (18 bands, 2,669 irreducible k-points) on 4 vCPUs (Intel Xeon), summing to 1.8 min.", "BoltzTraP2, band interpolation and Boltzmann transport (20 atoms, 18 bands, 7,322 irreducible k-points): 6.3 min on 32 vCPUs (AMD EPYC).", "Together these used 46 vCPU-hours."]}}